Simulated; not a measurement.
{"formula": "Ba2Zn3InGa4", "space_group": "P-4m2", "property": "orbital make-up of the electronic states", "method": {"name": "r²SCAN, with Löwdin's projections of the states", "program": "our DFT code", "known_error": "In our tests on 61 crystals, our DFT code and VASP agreed within 0.05 eV on a centre and 1 point on a share nine times in ten, but another choice of orbitals often changes a share by 10 to 60% of itself, and typically moves a centre by 0.1 eV, or by 0.3 for an early metal's d and 0.7 for a metal's p."}, "notes": ["Our DFT code projects the states on free atoms' orbitals, made orthogonal by Löwdin's method, and our own script averages over energy, so counts and shares are approximate.", "A shell's centre is the mean energy of the middle 80% of its filled states, over all its element's atoms, and its marks are the means around their 10% and 90% points. Its count includes its share of the bonds, so a formally empty shell has one too.", "In our tests against measurement (in arXiv:1505.05245 and arXiv:2007.11150), r²SCAN put the d states of Zn and Cd 1.6 to 3.2 eV too high.", "Energies are from the Fermi level, and states are counted down to −17 eV. A shell may have gaps between its marks, so its centre is a mean and needn't be a level. Weight in a distant band can pull a mark far out, and the centre too.", "Densities of states are of both spins, and are converged to about 5%, except beside narrow peaks and in dips. Those at the Fermi level are averaged over about 0.1 eV, so beside a steep edge they take in its tail.", "The rest of the states lies in shells that aren't named, such as most elements' outer s, or in no orbital, as between the atoms. Most metals' empty p shells aren't projected on, so their neighbours' counts and shares take in part of that weight.", "The empty d shell of Ba is projected on for the shares, and not for the counts.", "The d shell of Ba is wide enough to take in part of the neighbours' states, so its weight at the Fermi level can be too high.", "These states are calculated without spin–orbit coupling, which would split Ba 5p and In 5p."], "values": {"filled_shells": {"Ba 5p": {"electrons_per_atom": 5.9, "centre_eV": -13.38, "lower_mark_eV": -13.5, "upper_mark_eV": -12.4}, "Zn 3d": {"electrons_per_atom": 10.0, "centre_eV": -7.32, "lower_mark_eV": -7.6, "upper_mark_eV": -7.1}, "In 5s": {"electrons_per_atom": 1.1, "centre_eV": -5.92, "lower_mark_eV": -8.8, "upper_mark_eV": -2.5}, "In 5p": {"electrons_per_atom": 2.4, "centre_eV": -3.35, "lower_mark_eV": -8.3, "upper_mark_eV": -0.7}, "Ga 4s": {"electrons_per_atom": 1.5, "centre_eV": -5.92, "lower_mark_eV": -8.5, "upper_mark_eV": -2.2}, "Ga 4p": {"electrons_per_atom": 2.8, "centre_eV": -2.32, "lower_mark_eV": -7.3, "upper_mark_eV": -0.4}}, "states_at_the_fermi_level_per_eV_per_atom": 0.36, "mean_states_per_eV_per_atom_in_ranges_from_the_fermi_level": {"−1.5 to 0 eV": 0.51, "−0.3 to 0 eV": 0.4, "0 to 0.3 eV": 0.38, "0 to 1.5 eV": 0.26}, "shares_at_the_fermi_level_percent": {"Ga 4p": 52, "Ba 5d": 26, "In 5p": 6, "Ga 4s": 4, "Zn 3d": 1, "In 5s": 1, "the rest": 11}, "states_at_the_fermi_level_per_eV_per_atom_of_its_element": {"Ba 5d": 0.48, "Zn 3d": 0.013, "In 5s": 0.032, "In 5p": 0.2, "Ga 4s": 0.037, "Ga 4p": 0.47}}, "structure": {"cell": {"a": 4.532, "c": 11.124}, "sites": [["Ba", "2g", 0, 0.5, 0.2571], ["Zn", "1a", 0, 0, 0], ["Zn", "2g", 0, 0.5, 0.6228], ["In", "1b", 0.5, 0.5, 0], ["Ga", "1c", 0.5, 0.5, 0.5], ["Ga", "1d", 0, 0, 0.5], ["Ga", "2g", 0, 0.5, 0.8588]], "relaxed_in": "r²SCAN", "starting_structure": "a calculated one from the Alexandria database"}, "ground_state": {"method": "r²SCAN", "program": "our DFT code", "energy_above_hull_meV_per_atom": 40, "magnetic_order": "none"}, "notes_on_the_results": {"notes": ["Within 1.5 eV of the Fermi level the density of states, per eV and atom and averaged over about 0.1 eV, is highest (0.66) at −0.80 eV. It stays above half of that from −1.78 to +0.33 eV, which reaches beyond those 1.5 eV. Within 1.5 eV of the Fermi level it is lowest (0.12) at +0.95 eV."]}, "run_times": {"this_property": ["Our DFT code, r²SCAN single point with density of states, 2 runs (10 atoms, 256 k-points, 1,350-point k-mesh for the density of states): 38 s each on 16 vCPUs (AMD EPYC).", "Of these, the runs added for the analysis of the shells (methods run: r²SCAN) used 10 vCPU-minutes.", "Of these, the runs added for the analysis of the Fermi level (methods run: r²SCAN) used 10 vCPU-minutes.", "A calculation may also rest on runs that weren't added for it."]}}